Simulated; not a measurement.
{"formula": "SmNiSi3", "space_group": "Cmmm", "property": "optical response and colour of a metal", "method": {"name": "r²SCAN", "program": "our DFT code", "known_error": "In our tests on 21 metals, its reflectance near 633 nm missed the measured one by 4 percentage points in the median, but by 19 to 28 in copper, TiN and AuAl₂, and in an earlier test by 38 in VN."}, "notes": ["The spectrum is that of independent particles, without local fields or spin–orbit coupling. The free electrons' damping isn't calculated, but taken as 0.1 eV. The transitions between bands are smeared by 0.1 eV, and their lifetimes, which would smooth peaks and dips, are left out.", "A reflectance is a flat surface's at normal incidence, and the colour is that of its mirror reflection in daylight. They and ε are means over polarisations. The film is free-standing and has that mean ε, and the sunlight is AM1.5G. The sphere is far smaller than the wavelength, and a value for a range is a mean over photon energy.", "The 4f electrons of Sm are held in the core, so every transition from or to them is missing.", "The lowest plasmon is taken as the first energy at which ε₁ rises through zero with an ε₂ under 2, or under 5 if that zero is sharp. The strongest peak of energy loss can lie far higher. Over 8 eV ε₁ often grazes zero, so the plasmon can be many eV wide, and another zero could have counted. Its energy hasn't been tested against measurement.", "The remaining notes are on the crystal's structure and ground state.", "Sm is calculated as trivalent, with its 4f electrons held in the core, so their moment and levels are left out. Its PAW file is pslibrary's, regenerated with an added f projector that was set by agreement with VASP."], "structure": {"cell": {"a": 3.962, "b": 21.091, "c": 4.008}, "sites": [["Sm", "4i", 0, 0.1683, 0], ["Ni", "4j", 0, 0.3914, 0.5], ["Si", "4i", 0, 0.4442, 0], ["Si", "4j", 0, 0.0558, 0.5], ["Si", "4j", 0, 0.2826, 0.5]], "relaxed_in": "r²SCAN", "starting_structure": "a calculated one from the Materials Project"}, "values": {"unscreened_plasma_energy_of_free_electrons_eV": 4.06, "least_unscreened_plasma_energy_over_polarisations_eV": 2.56, "polarisation_of_plasmon_and_onset": "along a", "lowest_plasmon_eV": 17.05, "interband_onset_eV": null, "reflectance_percent": {"450 nm": 50, "550 nm": 51, "633 nm": 51, "650 nm": 51}, "permittivity_at_633_nm": {"ε1": 7.4, "ε2": 21}, "interband_ε2": {"0.5 eV": 34, "0.75 eV": 24, "1 eV": 18, "1.25 eV": 20, "1.5 eV": 18, "2 eV": 20, "3 eV": 16, "5 eV": 12}, "colour_CIELAB": {"L*": 77, "a*": 0, "b*": 1, "C*": 1}, "sunlight_absorbed_by_an_opaque_piece_percent": 48, "daylight_through_a_10_nm_film_percent": 22, "width_of_hyperbolic_range_eV": 0.0, "absorption_of_a_small_sphere_in_water_um2_per_um3": {"400 to 700 nm": 12, "700 to 1350 nm": 5.4}, "mean_interband_ε2_from_800_to_2500_nm": 22}, "ground_state": {"method": "r²SCAN", "program": "our DFT code", "energy_above_hull_meV_per_atom": 0, "magnetic_order_without_4f_moments": "none"}, "notes_on_the_results": {"notes": ["The free electrons' plasma energy is 4.06 eV (4.8 along a, 2.6 along b and 4.4 along c). The plasmon is given for light polarised along a, where the crystal conducts best. That polarisation's ε₁ first rises through zero at 1.14 eV, but with an ε₂ of 20 that is too damped to count as a plasmon. The lowest zero that is sharp, or has little loss, is the plasmon at 17.05 eV.", "For light polarised along a, the ε₂ of the transitions between bands is already over 1 at 0.3 eV, the lowest energy that is looked at, so no onset is given. A clear window, in which it stays under 1 just above the plasmon, is looked for only where the plasmon lies under 5 eV.", "At 633 nm, depending on the polarisation, it reflects 53% along a, 46% along b and 54% along c, a contrast of 8 points.", "The absorption of a small sphere of it in water has no strong, clear peak between 0.5 and 5 eV, but rises to 42 μm² per μm³ by 5 eV. The sphere's plasmon needs ε₁ near −3.5 and a small ε₂.", "From 2.23 eV to 4.89 eV, ε₁ is negative for one polarisation and positive for another, and that is the widest of several such stretches. But to count as hyperbolic it has to be larger in size than ε₂ in both, and no such range is 0.05 eV wide. Within that stretch it comes nearest at 2.80 eV, where ε is 2.0 + 16i along a, 7.9 + 19i along b and −3.3 + 15i along c."]}, "run_times": {"this_property": ["Our DFT code, r²SCAN single point with independent-particle optics (10 atoms, 432 k-points, 71 empty bands): 12 min on 4 vCPUs (AMD EPYC)."]}}